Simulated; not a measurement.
{"formula": "Mn2NbS6", "space_group": "C2/m", "property": "one free layer's structure and bands, and the energy to peel it off the crystal", "method": {"name": "r²SCAN+rVV10", "program": "dft", "known_error": "Layers with moments or a Hubbard U are all but untested against measurement, and in our tests of r²SCAN+rVV10 on others its exfoliation energies lay within the wide scatter of measurements for three crystals and 35% under the one measurement for a fourth, and of gapless layers only graphene has been compared, whose work function it put 0.3 eV too low."}, "notes": ["The layer's values leave out spin–orbit coupling.", "The free layer keeps the order of spins that it has within the crystal, and no other was tried.", "r²SCAN can give a metal moments that the real one lacks, so the layer's may be false, and so may the bands that it has with them.", "The shortest contact between the crystal's layers is S–S.", "The layer was relaxed with about 14 Å of vacuum between its images, keeping its symmetry, and wasn't tested for distortions or unstable vibrations. Its cell is converged to about 0.3% by its stress, with any steps made between relaxations in fixed cells.", "The space group and the ground state are the bulk crystal's, as are the sizes of the errors in the later notes, though their warnings about the method hold for the layer too.", "The remaining notes are on the crystal's structure and ground state.", "Without a U, r²SCAN+rVV10 can turn an insulating sulfide or selenide with moments into a metal, as r²SCAN did GaV₄S₈ in our tests, though most such metals had no gap in HSE06 either.", "r²SCAN+rVV10 can give a metal moments that are too large, or that the real one lacks, and can choose the wrong order."], "caution": "Some of these results are doubtful; see the notes after them.", "values": {"exfoliation_energy_meV_per_Å2": 20.2, "exfoliation_energy_meV_per_atom": 65, "exfoliation_energy_from_a_better_stacking_meV_per_Å2": 21.5, "layer_band_gap_eV": 0.0, "layer_states_at_fermi_level_per_eV_per_atom": 0.29, "layer_work_function_eV": 5.51, "layer_magnetic_order": "ferromagnetic", "layer_net_moment_μB_per_formula_unit": 5.35, "layer_thickness_between_outermost_nuclei_Å": 2.97, "layer_strain_when_freed_percent": {"least": -0.2, "greatest": 0.1}, "layer_spacing_in_the_crystal_Å": 5.9, "shortest_contact_between_layers_Å": 3.51}, "structure": {"free_layer": {"layer_group_in_its_standard_setting": "c2/m11", "cell": {"a": 3.343, "b": 8.782, "gamma": 100.97}, "columns": ["element", "x", "y", "height_Å", "moment_within_its_sphere_μB"], "atoms": [["Mn", 0.6656, 0.3313, -0.014, 2.78], ["Mn", 0.3344, 0.6687, 0.014, 2.78], ["Nb", 0.0, 0.0, 0.0, -0.17], ["S", 0.4398, 0.8796, -1.486, 0.01], ["S", 0.1165, 0.233, -1.428, -0.01], ["S", 0.7781, 0.5562, -1.281, -0.12], ["S", 0.2219, 0.4438, 1.281, -0.12], ["S", 0.8835, 0.767, 1.428, -0.01], ["S", 0.5602, 0.1204, 1.486, 0.01]], "relaxed_in": "r²SCAN+rVV10"}, "bulk_crystal": {"cell": {"a": 14.787, "b": 3.35, "c": 7.208, "beta": 107.75}, "sites": [["Mn", "4i", 0.3343, 0, 0.6698], ["Nb", "2a", 0, 0, 0], ["S", "4i", 0.1697, 0, 0.557], ["S", "4i", 0.1748, 0, 0.1084], ["S", "4i", 0.499, 0, 0.2502]], "relaxed_in": "r²SCAN+rVV10", "starting_structure": "a calculated one from the Alexandria database"}}, "ground_state": {"method": "r²SCAN+rVV10", "program": "dft", "energy_above_hull_meV_per_atom": 58, "magnetic_order": "ferromagnetic", "kind_of_order_is_decided_in_this_method": false}, "notes_on_the_results": {"notes": ["By an estimate from runs of rigid layers, the crystal would gain 1.3 meV/Å² by sliding its layers to another stacking.", "The remaining notes are on the crystal's structure and ground state.", "The magnetic order is undecided, since the lowest states are too close to rank with confidence."]}, "run_times": {"this_property": ["r²SCAN+rVV10 single point, 11 runs (9 atoms, spin-polarised): from 13 s (119 k-points, cell with vacuum) to 1.8 min (1,309 k-points) on 16 vCPUs (AMD EPYC), summing to 9.5 min.", "r²SCAN+rVV10 relaxation in a fixed cell, 4 runs (9 atoms, 119 k-points, spin-polarised, cell with vacuum): from 22 s (4 steps) to 27 s (3 steps) on 16 vCPUs (AMD EPYC), summing to 1.7 min.", "r²SCAN+rVV10 single point with band energies (9 atoms, 119 k-points, bands at 157 k-points, spin-polarised, cell with vacuum): 38 s on 16 vCPUs (AMD EPYC).", "Together these used 3.2 vCPU-hours."]}}